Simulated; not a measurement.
{"formula": "Rb3WCl7", "space_group": "P4/mbm", "property": "relaxed structure and formation energy", "method": {"name": "r²SCAN+U+rVV10 (U = 3 eV on W)", "program": "dft", "known_error": "On oxides and halides with a U in our tests, it missed measured formation enthalpies by 0.03 eV per atom and volumes by 2% on average. Its competing phases and elements may have used any of our builds. Put on one zero, their energies agreed within 0.13 meV per atom in nine of ten, but about one magnetic run in fifty ended in another state."}, "notes": ["A learned potential took the relaxation's first steps, and DFT finished it. No distortion of lower symmetry was looked for, except any that an order of spins or orbitals brings, so the crystal may be unstable against one.", "The values with spin–orbit coupling rest on a further run, with no atom moved and the spins started along c. All the others leave it out.", "The hull is built from a list of measured and predicted phases of these elements, in the same method. Most of those were relaxed by a learned potential and then loosely by DFT, which in a few left the potential's cell as it was.", "The energies of the metals with a U, and of O₂, F₂ and Cl₂, each have a shift that is fitted to measured formation enthalpies.", "A label such as Rb1 counts that element's sites, in the structure's order.", "The formation energy is relative to bcc Rb, W's fitted energy and Cl₂'s fitted energy.", "Our list of phases has no other structure of this formula, so none was compared.", "Its gap is called direct or indirect in the zone of the magnetic cell, which is twice as large as the crystal's primitive cell and folds its bands.", "The formation energy isn't corrected for spin–orbit coupling.", "The magnetic orders were compared without spin–orbit coupling, which is strong on W, and can change which is lowest.", "r²SCAN+U+rVV10 can choose the wrong magnetic order, or give one to a crystal that really has none."], "caution": "Some of these results are doubtful; see the notes after them.", "values": {"formation_energy_eV_per_atom": -1.742, "energy_above_hull_meV_per_atom": 45, "band_gap_eV": 1.77, "gap_is_direct": true, "least_direct_gap_eV": 1.77, "density_g_per_cm3": 3.49, "volume_Å3_per_atom": 29.75, "magnetic_order": "antiferromagnetic", "kind_of_order_is_decided_in_this_method": true, "net_moment_μB_per_formula_unit": 0.0, "band_gap_with_spin_orbit_eV": 1.78, "dimensions_of_bonding": 3, "is_polar": false, "nearest_neighbours_Å": {"W–Cl": 2.37, "Rb–Cl": 3.29}, "neighbours": {"Rb1": "6 Cl (2 at 3.42 and 4 at 3.61 Å) [RbCl₆ octahedron; 8 more Cl at 4.26 Å]", "Rb2": "10 Cl at 3.29 to 3.60 Å", "W": "6 Cl (4 at 2.37 and 2 at 2.42 Å) [WCl₆ octahedron]", "Cl1": "6 Rb (2 at 3.42 and 4 at 3.60 Å)", "Cl2": "1 W at 2.42 Å and 4 Rb (2 at 3.42 and 2 at 3.61 Å)", "Cl3": "1 W at 2.37 Å and 3 Rb (1 at 3.29 and 2 at 3.43 Å)"}, "lowest_mixture_of_other_formulas": [{"formula": "Rb2WCl6", "space_group": "Fm-3m", "share_of_atoms": 0.818, "formation_energy_eV_per_atom": -1.689, "structure_is_from": "the Materials Project"}, {"formula": "RbCl", "space_group": "Pm-3m", "share_of_atoms": 0.182, "formation_energy_eV_per_atom": -2.226, "structure_is_from": "the Materials Project"}], "energy_above_that_mixture_meV_per_atom": 45}, "structure": {"cell": {"a": 9.787, "c": 6.832}, "sites": [["Rb", "2a", 0, 0, 0], ["Rb", "4h", 0.1779, 0.6779, 0.5], ["W", "2d", 0, 0.5, 0], ["Cl", "2b", 0, 0, 0.5], ["Cl", "4g", 0.1747, 0.6747, 0], ["Cl", "8k", 0.3803, 0.8803, 0.2486]], "relaxed_in": "r²SCAN+U+rVV10 (U = 3 eV on W)", "before_relaxation": {"source": "a guess, made by putting other elements into a known structure and scaling its cell", "space_group": "P4/mbm", "cell": {"a": 9.985, "c": 7.019}, "sites": [["Rb", "2a", 0, 0, 0], ["Rb", "4h", 0.1782, 0.6782, 0.5], ["W", "2d", 0, 0.5, 0], ["Cl", "2b", 0, 0, 0.5], ["Cl", "4g", 0.1657, 0.6657, 0], ["Cl", "8k", 0.3842, 0.8842, 0.2358]]}}, "notes_on_the_results": {"notes": ["The RbCl in the mixture lies 5 meV per atom below its usual form, which is in space group Fm-3m (COD 9009736).", "Occupations of the d shells' natural orbitals, out of 1 for each spin, with U = 3 eV on W: W, majority 0.98 × 2, 0.41, 0.38, 0.26 and minority 0.36 × 2, 0.19, 0.15, 0.14.", "The electrons with a U may settle in several states, and this is the lowest that a search found in this cell.", "The gap in r²SCAN+U+rVV10 may be too narrow, but a U on Mo or W can also open a gap in a crystal that is really a metal."]}, "run_times": {"relaxation_and_ground_state": ["The learned potential PET-MAD, first guess at the structure, which DFT may not use (22 atoms): 8 s on 4 vCPUs (Intel Xeon).", "r²SCAN+U+rVV10 single point, 5 runs (22 atoms, 16 k-points): from 19 s (light settings) to 2.1 min (spin-polarised, light settings) on 4 vCPUs (Intel Xeon), summing to 5.7 min.", "r²SCAN+U+rVV10 single point, 6 runs (44 atoms, spin-polarised, light settings): from 10 s (4 k-points) to 41 s (8 k-points) on 16 vCPUs, summing to 2.5 min.", "r²SCAN+U+rVV10 search for the lowest filling of the orbitals (22 atoms, 8 k-points, spin-polarised, light settings): 26 min on 4 vCPUs (Intel Xeon).", "r²SCAN+U+rVV10 search for the lowest filling of the orbitals (44 atoms, 4 k-points, spin-polarised, light settings): 1.9 min on 16 vCPUs (Intel Xeon).", "r²SCAN+U+rVV10 relaxation, 4 runs (spin-polarised): from 20 s (22 atoms, 16 k-points, 6 steps) to 78 s (44 atoms, 32 k-points, 2 steps) on 16 vCPUs, summing to 3.3 min.", "r²SCAN+U+rVV10 single point with band energies, 3 runs (44 atoms, spin-polarised): from 41 s (4 k-points, bands at 11 k-points) to 75 s (32 k-points, bands at 16 k-points) on 16 vCPUs (Intel Xeon), summing to 2.9 min.", "r²SCAN+U+rVV10+SOC single point with band energies (44 atoms, 4 k-points, bands at 11 k-points): 2.1 min on 16 vCPUs (Intel Xeon).", "Together these used 5.5 vCPU-hours."]}}